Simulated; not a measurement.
{"formula": "Ba3GeO5", "space_group": "P-43m", "property": "second-order optical susceptibility", "method": {"name": "r²SCAN perturbation theory to third order, for the electrons at low frequency with the ions held", "program": "The DFT code, with our own scripts for the figures over directions", "known_error": "In our tests on 17 crystals with gaps over 1.5 eV in r²SCAN, a main entry was typically 15% from the one measured with infrared light and at worst 3 times it, in NaNO₂, and small entries were far rougher."}, "notes": ["The response has local fields but no excitons, and keeps r²SCAN's own gap, which is about 2.9 eV on its k-mesh, though a mesh can miss the band edges.", "d is half of χ⁽²⁾, in Voigt's notation with x, y and z along a, b and c. Symmetry, and Kleinman's at low frequency, gives the entries that aren't listed, and all change sign in the inverted crystal.", "A powder's d is Kurtz and Perry's root mean square over orientations, which ignores phase matching. The largest d is a size, without its sign.", "Miller's ratio is the powder's d over the cube of the mean linear susceptibility.", "A direction in square brackets is a lattice vector's.", "The remaining notes are on the crystal's structure and ground state.", "The gap in r²SCAN is typically 20 to 30% too narrow, by our tests."], "values": {"powder_d_pm_per_V": 5.11, "largest_d_with_pump_and_harmonic_polarised_alike_pm_per_V": 6.98, "light_polarised_for_that_d": "along [111]", "d_pm_per_V": {"d14": 6.05}, "refractive_index": 1.851, "miller_ratio_pm_per_V": 0.357}, "measured": ["Measured on Ba3GeO5 (tetragonal): refractive index 1.91 (at 589 nm, greatest principal value).", "Measured on Ba3GeO5 (tetragonal): refractive index 1.9 (at 589 nm, least principal value)."], "structure": {"cell": {"a": 5.57}, "sites": [["Ba", "3c", 0, 0.5, 0.5], ["Ge", "1a", 0, 0, 0], ["O", "1b", 0.5, 0.5, 0.5], ["O", "4e", 0.1828, 0.1828, 0.1828]], "relaxed_in": "r²SCAN", "starting_structure": "a calculated one from the Open Quantum Materials Database"}, "ground_state": {"method": "r²SCAN", "program": "dft", "energy_above_hull_meV_per_atom": 73, "magnetic_order": "none"}, "notes_on_the_results": {"notes": ["The remaining notes are on the crystal's structure and ground state.", "The crystal lies 73 meV per atom above another structure of this formula, one from the Materials Project in space group P4/ncc."]}, "run_times": {"this_property": ["r²SCAN DFPT Raman tensors and χ⁽²⁾ with their ground state (9 atoms, 4×4×4 k-mesh, further k-points of its own for the field's response): 35 s on 16 vCPUs (Intel Xeon)."]}}